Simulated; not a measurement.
{"subject": "Diffusion of H as an interstitial along the coincidence interface of NiAl(110) with O-terminated α-quartz SiO2(0001)", "series": ["Interstitials diffusing along the coincidence interface of NiAl(110) with O-terminated α-quartz SiO2(0001), in which the moving element changes", "Diffusion of H as an interstitial along interfaces of NiAl (CsCl type), in which the liner or cap changes"], "method": "Plane-wave PAW r²SCAN, at a cutoff of 540 eV, with no spin–orbit coupling, zero-point energy, tunnelling or entropy. The periodic cell has 320 sites and one defect, 8.6 Å from its images. Its size is fixed, as are the atoms at its second interface, 12.1 Å away through the NiAl and 10.9 Å on the other side. The perfect crystal's cell has 128 sites, and meshes that are about as dense. A learned potential proposed the defect's forms and the hops between them, some of several atoms at once, from 4.5 Å into the NiAl, where heights are negative, to 1.0 Å beyond the interface. The guest wasn't tried on the sites of the SiO2 or inside that, where it may lie lower. An optimiser of ours then relaxed on r²SCAN's forces the forms that might be lowest, and the forms and saddles of the lowest routes, aiming at 0.03 eV/Å, on 2 k-points and with a Gaussian smearing of 0.25 eV. Those runs had no spin. For some lesser hop it found only a path that stays under the route's top, and no saddle. Hops in which atoms pass from site to site in a ring round the cell, or that take an antisite about half its width from the rest of the defect, were left out. Each relaxed hop was traced from end to end, in steps that move no atom by more than about 0.7 Å, so a short one may have no points but its ends and its top. No frequencies were calculated. Each energy is a single point on 14 k-points, with a search for lower electronic states, extrapolated from a smearing of 0.15 eV. There the program solves a few k-points and interpolates to the rest, and the search's trials take a coarser mesh. The other methods are such single points on r²SCAN's deciding structures, on 14 k-points, scaled to their own volume of NiAl: PBEsol (510 eV, lengths × 0.9993) and RPBE (510 eV, lengths × 1.0186). Lengths, charges and moments are r²SCAN's. A route is a chain of hops that carries H on without end, at least partly along the named direction, and its migration barrier is its highest point over that defect's lowest form. Each migration barrier counts from the lowest state in its own cell, so where the interface binds the mover it can have a higher one than the crystal and still carry more.", "known_errors": "In random cases without a gap, a second search, twice as hard and on another potential, changed the easiest direction's value by 0.03 eV on average (2% of the mean value), and by over 0.1 eV in 4 of 32, and the other direction's by 0.02 eV on average (1% of the mean value), and by over 0.1 eV in 3 of 32. In tests, mostly of metals' grain boundaries, a new search in a cell of about twice the area changed the easiest direction's value by 0.15 eV on average (8% of the mean value), and by over 0.1 eV in 7 of 12, and the other direction's by 0.13 eV on average (6% of the mean value), and by over 0.1 eV in 3 of 11. One ordered boundary or interface at 0 K isn't a real one, which is more disordered and has many routes.", "lab_check": "This sort missed its lab check, of activation energies along wires' interfaces. Differences between liners or caps were off by 0.39 eV, or 128% of their measured size. Real liners and caps are often amorphous, and ours are crystals.", "clean_interface": {"method": "r²SCAN", "surface_cells_of_wire_and_partner": [15, 8], "angle_between_their_shortest_lattice_vectors_deg": 30.0, "wire_strain_percent": 0, "partner_principal_strains_percent": [2.9, 0.8], "wire_thickness_A": 12.1, "partner_thickness_A": 10.9, "wire_atoms_in_a_full_layer": 30, "wire_atoms_added_at_the_interface": 4, "wires_outer_layers": [{"atoms": 5, "spacing_from_the_partners_first_layer_A": 0.46}, {"atoms": 29, "spacing_from_the_partners_first_layer_A": 2.39}], "pairs_across_the_interface": {"Al-O": {"shortest_A": 1.72, "within_2.24_A": {"pairs_per_nm2": 14.4, "mean_A": 1.88}}, "Al-Si": {"shortest_A": 2.82}, "Ni-O": {"shortest_A": 2.18, "within_2.28_A": {"pairs_per_nm2": 1.1, "mean_A": 2.21}}, "Ni-Si": {"shortest_A": 3.21}}, "work_of_separation_J_m2": 5.68, "parted_face": "The faces keep the interface's own arrangement or number of atoms, so they aren't both perfect.", "work_of_adhesion_against_a_perfect_face_J_m2": 5.0, "work_of_parting_one_layer_within_the_wire_J_m2": 3.37, "bonds_that_the_partners_bare_face_formed_A": {"O-O": [1.44, 1.61, 1.61, 1.61, 1.61, 1.62, 1.62]}, "partner": "Every layer of it has distorted, by 0.31 to 1.19 Å.", "found_by": "learned potentials' searches over translations and the number of the wire's formula units, with the lowest forms relaxed in r²SCAN. The orientation and termination were chosen, and the interface was kept sharp.", "antisites": "The clean interface already has Ni on sites of the crystal's Al (1.3 to 1.6 Å from the plane). Sites here are named by their atoms in the clean cell. So a guest or vacancy in such an atom's place is really on the other sublattice, and its binding includes that antisite's removal, while the other element in its place restores the crystal's order."}, "doubts": ["Some of these results are doubtful; see the notes after them."], "in_the_perfect_crystal": [{"defect": "H as an interstitial", "searched": {"PET-MAD": {"starts": 19, "forms": 1, "paths": 5}, "r²SCAN": {"forms": 1, "paths": 1}}, "forms": [{"form": "A", "H": {"neighbours_A": {"Ni": [1.57, 1.57]}, "next_atom_beyond_those_A": 2.06, "Voronoi_volume_A3": 6.7, "Bader_charge_e": -0.65}, "over_the_lowest_form_eV": {"r²SCAN": 0.0}}], "main_hops": [{"hop": 1, "between_forms": ["A", "A"], "atoms_that_move_A": [["H", 2.02]], "H_at_the_top": {"neighbours_A": {"Ni": [1.52, 2.02, 2.02], "Al": [1.74, 1.74]}, "next_atom_beyond_those_A": 2.59, "Voronoi_volume_A3": 6.8}, "top_over_its_two_ends_eV": {"r²SCAN": [0.55, 0.55]}, "top_over_the_lowest_form_eV": {"r²SCAN": 0.55}}], "lowest_route_in_any_direction": {"hops_in_a_repeat": 2, "repeat_A": 2.86, "highest_hop": 1, "migration_barrier_eV": {"r²SCAN": 0.55, "PBEsol": 0.56, "RPBE": 0.5}}}], "at_the_interface": [{"defect": "H as an interstitial", "searched": {"PET-MAD": {"starts": 224, "forms": 81, "paths": 387}, "r²SCAN": {"forms": 23, "paths": 17, "further_tops_looked_at": 24}}, "forms": [{"form": "A", "H": {"height_A": -0.58, "neighbours_A": {"Ni": [1.59, 1.63]}, "next_atom_beyond_those_A": 2.79, "Voronoi_volume_A3": 13.9}, "atoms_between_sites": ["Al", "H"], "host_atoms_well_off_their_sites": 1, "over_the_lowest_form_eV": {"r²SCAN": 0.0}}, {"form": "B", "H": {"height_A": -0.55, "neighbours_A": {"Ni": [1.6, 1.63]}, "next_atom_beyond_those_A": 2.75, "Voronoi_volume_A3": 13.9, "Bader_charge_e": -0.29}, "over_the_lowest_form_eV": {"r²SCAN": 0.01}}, {"form": "C", "H": {"height_A": -0.46, "neighbours_A": {"Ni": [1.67, 1.69], "Al": [1.91]}, "next_atom_beyond_those_A": 2.44, "Voronoi_volume_A3": 12.7, "moment_muB": 0.0}, "atoms_between_sites": ["Al", "H"], "host_atoms_well_off_their_sites": 1, "over_the_lowest_form_eV": {"r²SCAN": 0.19}}, {"form": "D", "H": {"height_A": -0.41, "neighbours_A": {"Ni": [1.63, 1.75], "Al": [1.97]}, "next_atom_beyond_those_A": 2.51, "Voronoi_volume_A3": 13.4, "Bader_charge_e": -0.46}, "over_the_lowest_form_eV": {"r²SCAN": 0.26}}, {"form": "E", "H": {"height_A": -0.43, "neighbours_A": {"Ni": [1.54, 1.73], "Al": [2.0]}, "next_atom_beyond_those_A": 2.33, "Voronoi_volume_A3": 9.5, "Bader_charge_e": -0.39}, "over_the_lowest_form_eV": {"r²SCAN": 0.26}}, {"form": "F", "H": {"height_A": -0.48, "neighbours_A": {"Ni": [1.67, 1.69], "Al": [1.9]}, "next_atom_beyond_those_A": 2.45, "Voronoi_volume_A3": 12.5, "Bader_charge_e": -0.48, "moment_muB": 0.0}, "over_the_lowest_form_eV": {"r²SCAN": 0.27}}, {"form": "G", "H": {"height_A": -0.56, "neighbours_A": {"Ni": [1.65, 1.67], "Al": [1.87]}, "next_atom_beyond_those_A": 2.37, "Voronoi_volume_A3": 11.4}, "over_the_lowest_form_eV": {"r²SCAN": 0.27}}, {"form": "H", "H": {"height_A": -0.4, "neighbours_A": {"Ni": [1.58, 1.72]}, "next_atom_beyond_those_A": 2.11, "Voronoi_volume_A3": 12.0, "Bader_charge_e": -0.39}, "over_the_lowest_form_eV": {"r²SCAN": 0.3}}, {"form": "I", "H": {"height_A": -0.78, "neighbours_A": {"Ni": [1.58, 1.7, 1.76]}, "next_atom_beyond_those_A": 2.08, "Voronoi_volume_A3": 8.4}, "atoms_between_sites": ["Al", "H"], "host_atoms_well_off_their_sites": 1, "over_the_lowest_form_eV": {"r²SCAN": 0.3}}, {"form": "J", "H": {"height_A": -0.07, "neighbours_A": {"Ni": [1.5]}, "next_atom_beyond_those_A": 2.12, "Voronoi_volume_A3": 12.9, "Bader_charge_e": -0.42}, "over_the_lowest_form_eV": {"r²SCAN": 0.37}}, {"form": "K", "H": {"height_A": -0.13, "neighbours_A": {"Ni": [1.55], "Al": [1.9]}, "next_atom_beyond_those_A": 2.39, "Voronoi_volume_A3": 14.1}, "atoms_between_sites": ["Al", "H"], "host_atoms_well_off_their_sites": 1, "over_the_lowest_form_eV": {"r²SCAN": 0.42}}, {"form": "L", "H": {"height_A": -0.74, "neighbours_A": {"Ni": [1.61, 1.68], "Al": [1.94]}, "next_atom_beyond_those_A": 2.42, "Voronoi_volume_A3": 9.5, "Bader_charge_e": -0.44}, "over_the_lowest_form_eV": {"r²SCAN": 0.53}}, {"form": "M", "H": {"height_A": -0.85, "neighbours_A": {"Ni": [1.57, 1.64]}, "next_atom_beyond_those_A": 1.88, "Voronoi_volume_A3": 9.3, "Bader_charge_e": -0.52}, "over_the_lowest_form_eV": {"r²SCAN": 0.64}}, {"form": "N", "H": {"height_A": -1.63, "neighbours_A": {"Ni": [1.55, 1.74], "Al": [1.83, 1.86]}, "next_atom_beyond_those_A": 2.57, "Voronoi_volume_A3": 7.7, "Bader_charge_e": -0.74}, "over_the_lowest_form_eV": {"r²SCAN": 1.22}}], "main_hops": [{"hop": 1, "between_forms": ["F", "D"], "atoms_that_move_A": [["H", 2.76]], "H_at_the_top": {"height_A": -0.11, "neighbours_A": {"Ni": [1.49]}, "next_atom_beyond_those_A": 2.04, "Voronoi_volume_A3": 14.7, "Bader_charge_e": -0.33}, "top_over_its_two_ends_eV": {"r²SCAN": [0.19, 0.2]}, "top_over_the_lowest_form_eV": {"r²SCAN": 0.46}}, {"hop": 2, "between_forms": ["I", "H"], "atoms_that_move_A": [["H", 1.45]], "H_at_the_top": {"height_A": -0.55, "neighbours_A": {"Ni": [1.52, 1.65]}, "next_atom_beyond_those_A": 1.96, "Voronoi_volume_A3": 10.0}, "top_over_its_two_ends_eV": {"r²SCAN": [0.18, 0.19]}, "top_over_the_lowest_form_eV": {"r²SCAN": 0.49}}, {"hop": 3, "between_forms": ["H", "D"], "atoms_that_move_A": [["H", 2.17]], "H_at_the_top": {"height_A": -0.16, "neighbours_A": {"Ni": [1.55], "Al": [1.79]}, "next_atom_beyond_those_A": 2.6, "Voronoi_volume_A3": 14.4, "Bader_charge_e": -0.5}, "top_over_its_two_ends_eV": {"r²SCAN": [0.36, 0.4]}, "top_over_the_lowest_form_eV": {"r²SCAN": 0.66}}, {"hop": 4, "between_forms": ["C", "I"], "atoms_that_move_A": [["H", 3.05]], "H_at_the_top": {"height_A": -0.41, "neighbours_A": {"Ni": [1.49]}, "next_atom_beyond_those_A": 1.91, "Voronoi_volume_A3": 10.6}, "top_over_its_two_ends_eV": {"r²SCAN": [0.61, 0.5]}, "top_over_the_lowest_form_eV": {"r²SCAN": 0.8}}, {"hop": 5, "between_forms": ["K", "G"], "atoms_that_move_A": [["H", 3.37], ["Al", 0.81]], "H_at_the_top": {"height_A": -0.14, "neighbours_A": {"Al": [1.81, 1.81]}, "next_atom_beyond_those_A": 2.38, "Voronoi_volume_A3": 13.8}, "top_over_its_two_ends_eV": {"r²SCAN": [0.64, 0.79]}, "top_over_the_lowest_form_eV": {"r²SCAN": 1.06}}, {"hop": 6, "between_forms": ["L", "M"], "atoms_that_move_A": [["H", 2.14]], "H_at_the_top": {"height_A": -0.46, "neighbours_A": {"Ni": [1.48], "Al": [1.76]}, "next_atom_beyond_those_A": 2.01, "Voronoi_volume_A3": 10.1}, "top_over_its_two_ends_eV": {"r²SCAN": [0.62, 0.52]}, "top_over_the_lowest_form_eV": {"r²SCAN": 1.15}}, {"hop": 7, "between_forms": ["N", "E"], "atoms_that_move_A": [["H", 2.83]], "H_at_the_top": {"height_A": -1.15, "neighbours_A": {"Ni": [1.5], "Al": [1.73, 1.79]}, "next_atom_beyond_those_A": 2.27, "Voronoi_volume_A3": 8.4, "Bader_charge_e": -0.76}, "top_over_its_two_ends_eV": {"r²SCAN": [0.07, 1.03]}, "top_over_the_lowest_form_eV": {"r²SCAN": 1.3}}, {"hop": 8, "between_forms": ["J", "N"], "atoms_that_move_A": [["H", 2.44]], "H_at_the_top": {"height_A": -1.56, "neighbours_A": {"Ni": [1.79, 1.81, 1.95], "Al": [1.83, 1.84]}, "next_atom_beyond_those_A": 2.79, "Voronoi_volume_A3": 7.8, "Bader_charge_e": -0.7}, "top_over_its_two_ends_eV": {"r²SCAN": [0.94, 0.09]}, "top_over_the_lowest_form_eV": {"r²SCAN": 1.31}}], "lowest_route_along_[001]": {"hops_in_a_repeat": 5, "repeat_A": {"[001]": 8.59, "[1-10]": 0.0}, "highest_hop": 4, "migration_barrier_eV": {"r²SCAN": 0.8, "PBEsol": 0.88, "RPBE": 0.72}}, "lowest_route_along_[1-10]": {"hops_in_a_repeat": 12, "repeat_A": {"[001]": 8.59, "[1-10]": 20.25}, "highest_hop": 8, "migration_barrier_eV": {"r²SCAN": 1.31, "PBEsol": 1.31, "RPBE": 1.16}}}], "result": {"in the perfect crystal": {"migration_barrier_eV": {"r²SCAN": 0.55, "PBEsol": 0.56, "RPBE": 0.5}}, "along [001]": {"migration_barrier_eV": {"r²SCAN": 0.8, "PBEsol": 0.88, "RPBE": 0.72}}, "along [1-10]": {"migration_barrier_eV": {"r²SCAN": 1.31, "PBEsol": 1.31, "RPBE": 1.16}}, "segregation_energy_eV_negative_if_bound": {"r²SCAN": -1.53, "PBEsol": -1.38, "RPBE": -1.36}, "easiest_top_over_the_lowest_state_in_the_perfect_crystal_eV": {"r²SCAN": -0.72, "PBEsol": -0.51, "RPBE": -0.64}, "easiest_direction_less_the_perfect_crystal_eV": {"r²SCAN": 0.25, "PBEsol": 0.32, "RPBE": 0.23}, "agreement": "The methods agree on the sign. In r²SCAN, PBEsol and RPBE the migration barrier is higher along the interface. They span 0.09 eV, or 28% of the largest.", "with_the_segregation_energy_counted": {"about": "That difference plus the segregation energy is the change in the activation energy of the flux that this defect carries, while it's dilute and in equilibrium with the perfect crystal. A strongly bound one soon fills its sites, and then gains less. Another defect may carry more.", "easiest_direction_less_the_perfect_crystal_eV": {"r²SCAN": -1.28, "PBEsol": -1.07, "RPBE": -1.13}, "agreement": "The methods agree on the sign. In r²SCAN, PBEsol and RPBE that flux has a lower activation energy along the interface. They span 0.21 eV, or 16% of the largest."}, "log10_rates": {"about": "The common logarithm of (kT/h) exp(−E/kT), per second, with that migration barrier as E. The prefactor is assumed, and entropies and correlation are left out, so it may be off by a few powers of ten. It's for a defect that is already there.", "at_100_C": {"easiest direction": {"r²SCAN": 2.1, "PBEsol": 1.0, "RPBE": 3.2, "spread": 2.2}, "perfect crystal": {"r²SCAN": 5.5, "PBEsol": 5.3, "RPBE": 6.1, "spread": 0.8}}, "at_400_C": {"easiest direction": {"r²SCAN": 7.2, "PBEsol": 6.6, "RPBE": 7.8, "spread": 1.2}, "perfect crystal": {"r²SCAN": 9.0, "PBEsol": 9.0, "RPBE": 9.4, "spread": 0.4}}}}, "structures": {"of": "H as an interstitial, at the interface, relaxed in r²SCAN", "cell_A": [[8.5906, 0.0, 0.0], [0.0, 20.2483, 0.0], [-0.2055, -1.1179, 22.9978]], "interface_at_z_A": 11.5, "symbols": "Ni Al Ni Al Ni Al Ni Al Ni Al Ni Al Ni Al Ni Al Ni Al Ni Al Ni Al Ni Al Ni Al Ni Al Ni Al Si Si Si Si Si Si Si Si O O O O O O O O O O O O O O O O Ni Al Ni Al Ni Al Ni Al Ni Al Ni Al Ni Al Ni Al Ni Al Ni Al Ni Al Ni Al Ni Al Ni Al Ni Al Ni Al Ni Al Ni Al Ni Al Ni Al Ni Al Ni Al Ni Al Ni Al Ni Al Ni Al Ni Al Ni Al Ni Al Ni Al Ni Al Ni Al Ni Al Ni Al Ni Al Ni Al Ni Al Ni Al Ni Al Ni Al Ni Al Ni Al Ni Al Ni Al Ni Al Ni Al Ni Al Ni Al Ni Al Ni Al Ni Al Ni Al Ni Al Ni Al Ni Al Ni Al Ni Al Ni Al Ni Al Ni Al Ni Al Ni Al Ni Al Ni Al Ni Al Ni Al Ni Al Ni Al Ni Al Ni Al Ni Al Ni Al Ni Al Ni Al Ni Al O O O O O O O O O O O O O O O O Si Si Si Si Si Si Si Si O O O O O O O O O O O O O O O O Si Si Si Si Si Si Si Si O O O O O O O O O O O O O O O O Si Si Si Si Si Si Si Si O O O O O O O O O O O O O O O O Si Si Si Si Si Si Si Si O O O O O O O O O O O O O O O O Al Ni Al Ni H", "lowest_form_A": [[7.41, 20.07, 0.19], [0.32, 1.73, 0.01], [7.31, 3.6, 0.29], [-0.1, 4.44, 22.55], [7.67, 7.64, 0.39], [0.33, 8.46, 22.94], [7.73, 11.6, 0.33], [0.19, 12.48, 23.0], [7.57, 15.77, 0.08], [0.07, 16.78, 22.88], [1.77, 19.88, 0.2], [2.83, 0.67, 22.97], [2.13, 4.27, 0.26], [3.29, 5.0, 22.6], [1.57, 7.4, 0.3], [2.36, 9.73, 21.54], [1.76, 11.62, 0.53], [2.89, 12.56, 22.99], [1.49, 14.75, 22.98], [3.01, 16.68, 22.89], [4.41, 19.92, 0.24], [5.64, 0.66, 22.92], [4.51, 3.78, 0.38], [6.07, 5.73, 0.18], [3.17, 9.55, 0.44], [5.98, 9.55, 0.02], [4.38, 11.6, 0.14], [5.87, 12.32, 22.56], [4.62, 15.63, 0.08], [5.81, 16.92, 22.61], [6.15, -0.82, 20.42], [6.05, 14.71, 20.44], [5.92, 9.85, 20.38], [5.83, 4.63, 20.53], [1.69, 17.09, 20.41], [1.72, 12.2, 20.11], [1.8, 7.1, 20.4], [1.35, 2.23, 20.61], [6.41, 18.18, 21.43], [6.56, 13.49, 21.38], [6.09, 8.53, 21.29], [6.87, 3.85, 21.57], [2.34, 15.92, 21.35], [2.2, 10.68, 20.13], [2.33, 6.0, 21.45], [1.42, 0.97, 21.67], [5.23, 15.69, 21.45], [5.42, 11.06, 21.35], [4.89, 5.3, 21.72], [5.48, 0.41, 21.19], [1.46, 12.82, 21.64], [1.16, 8.38, 21.2], [1.01, 3.58, 21.42], [0.73, 17.83, 21.5], [7.42, 1.66, 2.0], [0.36, 3.67, 2.02], [7.56, 5.67, 2.06], [0.37, 7.72, 2.27], [7.48, 9.68, 2.06], [0.28, 11.74, 2.32], [7.43, 13.75, 1.92], [0.33, 15.75, 1.97], [7.38, 17.83, 1.77], [0.27, 19.84, 2.03], [1.72, 1.58, 2.05], [3.12, 3.61, 2.25], [1.76, 5.72, 2.18], [3.2, 7.75, 2.06], [1.7, 9.74, 2.32], [3.27, 11.71, 2.25], [1.76, 13.72, 2.1], [3.17, 15.76, 1.94], [1.74, 17.78, 1.9], [3.12, 19.83, 2.11], [4.57, 1.62, 2.06], [6.0, 3.68, 2.2], [4.5, 5.69, 2.06], [6.01, 7.66, 2.08], [4.72, 9.73, 2.19], [6.05, 11.72, 2.07], [4.7, 13.74, 1.83], [6.06, 15.77, 1.98], [4.66, 17.8, 1.83], [6.0, 19.88, 2.05], [7.5, 3.65, 4.1], [0.32, 5.68, 4.14], [7.44, 7.68, 4.11], [0.28, 9.74, 4.22], [7.43, 11.79, 4.23], [0.3, 13.78, 4.12], [7.46, 15.78, 4.0], [0.27, 17.8, 3.91], [7.46, 19.84, 4.04], [0.28, 1.63, 4.06], [1.68, 3.66, 4.16], [3.16, 5.68, 4.16], [1.8, 7.72, 4.17], [3.22, 9.73, 4.21], [1.77, 11.75, 4.25], [3.21, 13.78, 4.08], [1.75, 15.78, 3.96], [3.18, 17.8, 3.94], [1.68, 19.84, 4.06], [3.14, 1.62, 4.11], [4.59, 3.65, 4.16], [6.04, 5.67, 4.11], [4.61, 7.68, 4.08], [6.07, 9.73, 4.17], [4.66, 11.75, 4.22], [6.03, 13.78, 4.05], [4.62, 15.81, 3.97], [6.04, 17.82, 3.95], [4.6, 19.83, 4.04], [6.03, 1.63, 4.08], [7.49, 5.71, 6.14], [0.31, 7.74, 6.16], [7.46, 9.77, 6.2], [0.3, 11.79, 6.26], [7.47, 13.81, 6.19], [0.36, 15.8, 6.05], [7.51, 17.81, 5.96], [0.29, 19.86, 6.09], [7.49, 1.64, 6.12], [0.31, 3.69, 6.19], [1.72, 5.73, 6.18], [3.2, 7.72, 6.16], [1.75, 9.77, 6.22], [3.21, 11.78, 6.23], [1.76, 13.77, 6.18], [3.14, 15.81, 6.02], [1.71, 17.84, 5.9], [3.13, 19.88, 6.05], [1.68, 1.64, 6.13], [3.12, 3.67, 6.15], [4.61, 5.66, 6.15], [6.03, 7.71, 6.14], [4.63, 9.75, 6.24], [6.05, 11.8, 6.25], [4.6, 13.81, 6.15], [6.03, 15.81, 6.02], [4.57, 17.86, 5.97], [6.05, 19.86, 6.03], [4.6, 1.67, 6.1], [6.07, 3.67, 6.15], [7.44, 7.76, 8.14], [0.29, 9.77, 8.22], [7.4, 11.85, 8.34], [0.36, 13.82, 8.22], [7.55, 15.84, 8.01], [0.35, 17.84, 8.0], [7.46, 19.87, 8.1], [0.29, 1.65, 8.18], [7.55, 3.68, 8.23], [0.28, 5.76, 8.22], [1.79, 7.76, 8.13], [3.19, 9.75, 8.21], [1.81, 11.81, 8.29], [3.22, 13.82, 8.23], [1.78, 15.8, 8.25], [3.08, 17.87, 7.94], [1.69, 19.89, 8.18], [3.14, 1.64, 8.06], [1.72, 3.69, 8.28], [3.16, 5.7, 8.14], [4.61, 7.72, 8.17], [6.07, 9.77, 8.19], [4.64, 11.78, 8.29], [5.96, 13.9, 8.2], [4.52, 15.88, 7.98], [6.05, 17.83, 7.9], [4.59, 19.87, 7.98], [6.05, 1.61, 8.08], [4.54, 3.67, 8.11], [6.08, 5.7, 8.11], [7.44, 9.67, 10.12], [0.3, 11.84, 10.32], [7.36, 13.84, 10.0], [0.2, 15.94, 10.27], [7.41, 17.9, 9.78], [0.11, -0.34, 10.33], [7.38, 1.7, 10.04], [0.38, 3.62, 10.6], [0.32, 7.69, 10.06], [0.93, 7.99, 12.22], [1.72, 9.77, 10.07], [3.24, 11.68, 10.37], [1.83, 13.76, 10.16], [3.47, 16.23, 11.0], [1.76, 17.86, 10.02], [3.3, -0.39, 10.14], [1.81, 1.64, 10.01], [3.24, 3.72, 10.47], [1.76, 5.7, 10.03], [3.13, 7.73, 10.42], [4.67, 9.71, 10.04], [6.02, 11.84, 10.59], [6.0, 15.86, 9.92], [5.95, 17.6, 11.66], [5.93, 19.82, 10.14], [5.58, 1.08, 11.94], [4.58, 1.68, 9.91], [5.98, 3.67, 10.04], [4.67, 5.75, 9.96], [6.08, 7.72, 10.23], [4.34, 17.14, 12.48], [4.51, 12.38, 11.66], [4.97, 6.82, 13.17], [4.43, 1.67, 13.11], [0.17, 15.4, 11.96], [0.45, 9.39, 13.09], [0.63, 4.16, 12.32], [0.21, -0.42, 12.27], [7.02, 17.24, 12.97], [7.64, 11.27, 11.68], [7.06, 5.57, 12.3], [7.08, 1.51, 12.73], [3.12, 14.62, 11.76], [2.76, 7.94, 12.29], [3.64, 4.12, 12.25], [2.68, 19.15, 13.03], [8.13, 16.13, 13.22], [8.14, 10.7, 13.16], [8.33, 5.16, 13.19], [8.22, 0.63, 13.41], [3.9, 13.53, 12.71], [3.81, 7.81, 13.54], [4.0, 3.13, 13.5], [3.88, 18.27, 13.58], [5.17, 19.21, 13.85], [5.07, 14.28, 13.54], [4.41, 9.24, 13.99], [5.29, 4.14, 13.94], [0.86, 17.18, 13.71], [0.38, 11.93, 13.82], [0.62, 6.58, 13.7], [0.78, 1.6, 13.98], [7.56, 15.05, 14.3], [6.79, 10.37, 13.97], [7.78, 4.57, 14.61], [7.59, -0.26, 14.62], [2.91, 12.71, 13.73], [2.97, 7.17, 14.77], [2.91, 3.05, 14.68], [3.3, 17.46, 14.87], [6.11, -0.68, 15.13], [6.09, 14.54, 14.79], [5.7, 9.62, 14.88], [6.3, 4.37, 15.23], [1.72, 17.27, 15.15], [1.72, 12.14, 14.7], [1.44, 6.91, 15.17], [1.73, 2.06, 15.19], [6.16, 18.27, 16.05], [6.22, 13.14, 15.56], [6.29, 8.27, 15.58], [6.22, 3.06, 16.14], [1.43, 15.86, 15.79], [2.02, 10.72, 15.45], [1.4, 5.62, 16.11], [2.27, 0.7, 15.87], [5.5, 15.67, 15.79], [5.29, 10.67, 16.03], [5.82, 5.68, 16.02], [5.43, 0.55, 15.92], [1.46, 13.22, 15.86], [0.93, 8.28, 15.86], [0.97, 2.95, 16.31], [1.18, 18.5, 16.01], [5.8, 16.9, 16.81], [5.72, 12.08, 16.67], [6.06, 7.14, 16.7], [5.69, 1.77, 16.94], [1.52, 14.56, 16.74], [1.54, 9.63, 16.56], [1.25, 4.33, 17.1], [1.77, -0.47, 16.84], [4.48, 17.09, 17.73], [4.4, 12.59, 17.43], [4.78, 7.48, 17.61], [4.3, 2.14, 17.68], [0.23, 14.61, 17.71], [0.38, 10.23, 17.5], [-0.09, 4.61, 17.97], [0.56, 0.05, 17.76], [7.14, 16.62, 17.67], [6.94, 11.9, 17.7], [7.4, 7.02, 17.6], [6.82, 1.34, 17.99], [2.91, 14.7, 17.56], [2.84, 9.23, 17.43], [2.6, 4.18, 18.0], [3.06, -0.93, 17.67], [8.19, 15.82, 18.58], [8.06, 11.11, 18.52], [7.96, 5.97, 18.68], [8.08, 0.72, 18.76], [3.85, 13.72, 18.43], [3.87, 8.53, 18.45], [3.62, 3.14, 18.75], [3.91, 18.33, 18.61], [5.22, 19.06, 19.16], [5.12, 14.4, 19.15], [4.82, 9.6, 19.2], [4.85, 3.88, 19.51], [0.84, 16.71, 19.08], [0.36, 12.25, 19.25], [0.65, 6.57, 19.43], [0.19, 1.95, 19.54], [7.43, 15.34, 19.9], [7.34, 10.19, 19.64], [6.75, 5.64, 19.7], [7.6, -0.41, 19.8], [2.9, 13.13, 19.57], [3.06, 7.68, 19.56], [2.77, 2.32, 19.84], [2.96, 17.93, 19.85], [5.25, 5.37, 12.29], [4.6, 17.85, 9.69], [1.32, 18.41, 12.24], [7.41, 5.65, 10.14], [6.28, 14.65, 10.92]], "top_of_the_easiest_route_A": [[7.41, 20.07, 0.19], [0.32, 1.73, 0.01], [7.31, 3.6, 0.29], [-0.1, 4.44, 22.55], [7.67, 7.64, 0.39], [0.33, 8.46, 22.94], [7.73, 11.6, 0.33], [0.19, 12.48, 23.0], [7.57, 15.77, 0.08], [0.07, 16.78, 22.88], [1.77, 19.88, 0.2], [2.83, 0.67, 22.97], [2.13, 4.27, 0.26], [3.29, 5.0, 22.6], [1.57, 7.4, 0.3], [2.36, 9.73, 21.54], [1.76, 11.62, 0.53], [2.89, 12.56, 22.99], [1.49, 14.75, 22.98], [3.01, 16.68, 22.89], [4.41, 19.92, 0.24], [5.64, 0.66, 22.92], [4.51, 3.78, 0.38], [6.07, 5.73, 0.18], [3.17, 9.55, 0.44], [5.98, 9.55, 0.02], [4.38, 11.6, 0.14], [5.87, 12.32, 22.56], [4.62, 15.63, 0.08], [5.81, 16.92, 22.61], [6.15, -0.82, 20.42], [6.05, 14.71, 20.44], [5.92, 9.85, 20.38], [5.83, 4.63, 20.53], [1.69, 17.09, 20.41], [1.72, 12.2, 20.11], [1.8, 7.1, 20.4], [1.35, 2.23, 20.61], [6.41, 18.18, 21.43], [6.56, 13.49, 21.38], [6.09, 8.53, 21.29], [6.87, 3.85, 21.57], [2.34, 15.92, 21.35], [2.2, 10.68, 20.13], [2.33, 6.0, 21.45], [1.42, 0.97, 21.67], [5.23, 15.69, 21.45], [5.42, 11.06, 21.35], [4.89, 5.3, 21.72], [5.48, 0.41, 21.19], [1.46, 12.82, 21.64], [1.16, 8.38, 21.2], [1.01, 3.58, 21.42], [0.73, 17.83, 21.5], [7.42, 1.66, 1.99], [0.36, 3.67, 2.02], [7.56, 5.67, 2.07], [0.38, 7.72, 2.26], [7.48, 9.68, 2.05], [0.28, 11.74, 2.32], [7.43, 13.75, 1.92], [0.33, 15.75, 1.97], [7.38, 17.82, 1.77], [0.27, 19.84, 2.03], [1.72, 1.58, 2.05], [3.12, 3.62, 2.24], [1.77, 5.72, 2.18], [3.2, 7.75, 2.06], [1.7, 9.74, 2.31], [3.27, 11.72, 2.25], [1.76, 13.72, 2.1], [3.18, 15.76, 1.94], [1.74, 17.78, 1.9], [3.12, 19.83, 2.12], [4.57, 1.62, 2.06], [6.0, 3.68, 2.2], [4.5, 5.69, 2.07], [6.01, 7.67, 2.08], [4.72, 9.73, 2.18], [6.05, 11.73, 2.07], [4.7, 13.75, 1.83], [6.06, 15.78, 1.98], [4.66, 17.8, 1.84], [6.0, 19.88, 2.05], [7.5, 3.66, 4.1], [0.32, 5.69, 4.15], [7.44, 7.68, 4.1], [0.29, 9.74, 4.21], [7.43, 11.79, 4.22], [0.3, 13.79, 4.12], [7.47, 15.79, 4.0], [0.28, 17.8, 3.91], [7.47, 19.85, 4.04], [0.28, 1.63, 4.06], [1.68, 3.66, 4.16], [3.16, 5.68, 4.16], [1.8, 7.72, 4.17], [3.23, 9.74, 4.19], [1.78, 11.76, 4.24], [3.22, 13.78, 4.09], [1.75, 15.78, 3.96], [3.18, 17.8, 3.94], [1.69, 19.84, 4.06], [3.14, 1.62, 4.11], [4.59, 3.65, 4.16], [6.04, 5.67, 4.11], [4.61, 7.68, 4.08], [6.07, 9.73, 4.15], [4.67, 11.76, 4.22], [6.04, 13.79, 4.06], [4.62, 15.81, 3.98], [6.05, 17.82, 3.96], [4.6, 19.83, 4.04], [6.04, 1.63, 4.08], [7.5, 5.71, 6.16], [0.32, 7.74, 6.15], [7.46, 9.75, 6.16], [0.3, 11.79, 6.24], [7.47, 13.82, 6.2], [0.36, 15.8, 6.06], [7.51, 17.81, 5.97], [0.29, 19.86, 6.08], [7.49, 1.65, 6.12], [0.31, 3.7, 6.19], [1.72, 5.74, 6.19], [3.21, 7.73, 6.15], [1.76, 9.78, 6.18], [3.22, 11.78, 6.22], [1.78, 13.77, 6.18], [3.15, 15.81, 6.03], [1.72, 17.84, 5.9], [3.14, 19.88, 6.05], [1.68, 1.65, 6.13], [3.12, 3.68, 6.15], [4.61, 5.67, 6.15], [6.04, 7.71, 6.13], [4.66, 9.75, 6.22], [6.07, 11.81, 6.26], [4.63, 13.81, 6.18], [6.04, 15.82, 6.05], [4.58, 17.86, 5.98], [6.05, 19.87, 6.03], [4.6, 1.67, 6.1], [6.07, 3.67, 6.15], [7.45, 7.76, 8.12], [0.3, 9.78, 8.14], [7.42, 11.86, 8.4], [0.37, 13.82, 8.19], [7.59, 15.84, 8.04], [0.36, 17.85, 7.99], [7.47, 19.88, 8.1], [0.29, 1.66, 8.18], [7.55, 3.7, 8.23], [0.29, 5.77, 8.24], [1.79, 7.79, 8.14], [3.21, 9.77, 8.17], [1.8, 11.82, 8.26], [3.24, 13.82, 8.23], [1.8, 15.8, 8.25], [3.08, 17.88, 7.94], [1.69, 19.9, 8.18], [3.14, 1.65, 8.05], [1.73, 3.7, 8.28], [3.16, 5.72, 8.14], [4.62, 7.73, 8.15], [6.09, 9.78, 8.18], [4.65, 11.78, 8.28], [5.98, 13.91, 8.28], [4.51, 15.88, 8.02], [6.06, 17.84, 7.92], [4.6, 19.87, 7.98], [6.05, 1.62, 8.07], [4.54, 3.68, 8.11], [6.08, 5.7, 8.11], [7.51, 9.64, 10.07], [0.31, 11.84, 10.38], [7.52, 13.91, 10.01], [0.28, 15.99, 10.26], [7.43, 17.91, 9.79], [0.11, -0.31, 10.34], [7.37, 1.71, 10.04], [0.38, 3.64, 10.6], [0.32, 7.65, 10.07], [0.88, 8.03, 12.25], [1.71, 9.76, 10.02], [3.26, 11.7, 10.32], [1.81, 13.75, 10.14], [3.42, 16.25, 11.0], [1.76, 17.88, 10.02], [3.3, -0.36, 10.14], [1.81, 1.66, 10.01], [3.25, 3.73, 10.47], [1.79, 5.7, 10.04], [3.12, 7.74, 10.44], [4.67, 9.71, 10.02], [6.04, 11.78, 10.61], [6.04, 15.94, 9.86], [5.93, 17.7, 11.66], [5.93, 19.82, 10.16], [5.58, 1.1, 11.94], [4.58, 1.7, 9.9], [5.98, 3.68, 10.04], [4.66, 5.77, 9.96], [6.08, 7.73, 10.22], [4.32, 17.15, 12.46], [4.52, 12.42, 11.63], [4.93, 6.84, 13.14], [4.43, 1.68, 13.11], [-0.01, 15.34, 11.9], [0.25, 9.36, 13.16], [0.62, 4.17, 12.32], [0.19, -0.42, 12.28], [6.98, 17.25, 12.97], [7.55, 11.4, 11.76], [7.04, 5.58, 12.32], [7.07, 1.52, 12.75], [3.1, 14.63, 11.75], [2.7, 8.0, 12.33], [3.62, 4.12, 12.26], [2.62, 19.12, 13.09], [8.06, 16.11, 13.2], [8.04, 10.73, 13.22], [8.32, 5.16, 13.19], [8.2, 0.63, 13.42], [3.88, 13.53, 12.69], [3.78, 7.81, 13.56], [3.99, 3.14, 13.5], [3.84, 18.24, 13.59], [5.13, 19.18, 13.88], [5.05, 14.28, 13.53], [4.36, 9.24, 14.05], [5.26, 4.15, 13.95], [0.82, 17.11, 13.67], [0.36, 11.91, 13.86], [0.6, 6.58, 13.71], [0.76, 1.59, 14.0], [7.53, 15.03, 14.29], [6.68, 10.47, 14.03], [7.77, 4.56, 14.61], [7.56, -0.28, 14.62], [2.9, 12.7, 13.71], [2.96, 7.12, 14.78], [2.9, 3.05, 14.68], [3.28, 17.38, 14.85], [6.09, -0.69, 15.14], [6.06, 14.52, 14.79], [5.66, 9.63, 14.93], [6.29, 4.36, 15.23], [1.69, 17.23, 15.12], [1.73, 12.12, 14.71], [1.43, 6.89, 15.18], [1.72, 2.05, 15.2], [6.14, 18.25, 16.05], [6.18, 13.11, 15.55], [6.29, 8.28, 15.57], [6.19, 3.06, 16.14], [1.38, 15.84, 15.8], [2.03, 10.71, 15.45], [1.38, 5.61, 16.13], [2.27, 0.7, 15.88], [5.49, 15.65, 15.81], [5.24, 10.64, 16.11], [5.81, 5.68, 16.02], [5.42, 0.54, 15.93], [1.48, 13.22, 15.87], [0.93, 8.27, 15.86], [0.96, 2.94, 16.32], [1.17, 18.5, 15.95], [5.8, 16.88, 16.82], [5.7, 12.07, 16.69], [6.06, 7.14, 16.7], [5.68, 1.76, 16.95], [1.51, 14.55, 16.75], [1.54, 9.62, 16.56], [1.24, 4.32, 17.11], [1.76, -0.5, 16.82], [4.49, 17.07, 17.76], [4.38, 12.6, 17.44], [4.78, 7.49, 17.6], [4.3, 2.13, 17.69], [0.23, 14.58, 17.73], [0.36, 10.24, 17.49], [-0.1, 4.6, 17.99], [0.55, 0.01, 17.75], [7.15, 16.6, 17.66], [6.93, 11.91, 17.7], [7.4, 7.02, 17.6], [6.83, 1.34, 17.98], [2.9, 14.71, 17.56], [2.83, 9.23, 17.45], [2.6, 4.17, 18.0], [3.05, -0.98, 17.64], [8.19, 15.81, 18.58], [8.06, 11.11, 18.52], [7.96, 5.97, 18.69], [8.09, 0.7, 18.74], [3.84, 13.74, 18.44], [3.87, 8.53, 18.45], [3.62, 3.14, 18.75], [3.91, 18.32, 18.61], [5.21, 19.07, 19.16], [5.12, 14.41, 19.15], [4.82, 9.6, 19.2], [4.86, 3.88, 19.5], [0.85, 16.71, 19.08], [0.36, 12.25, 19.25], [0.65, 6.57, 19.42], [0.21, 1.93, 19.52], [7.43, 15.34, 19.91], [7.33, 10.18, 19.63], [6.75, 5.65, 19.7], [7.6, -0.41, 19.8], [2.89, 13.14, 19.58], [3.06, 7.68, 19.57], [2.78, 2.32, 19.86], [2.96, 17.93, 19.85], [5.23, 5.38, 12.29], [4.58, 17.86, 9.69], [1.29, 18.4, 12.24], [7.4, 5.66, 10.15], [0.74, 10.12, 11.09]]}, "notes_on_the_results": {"doubts": ["For H as an interstitial, at the interface: its lowest form also has Al of the clean cell over 0.7 Å from any site, as when the guest pushes an atom aside or takes its place, or the other material flexes. The relaxed hops of its routes don't pass that form, so its barriers assume equilibrium between the forms, and leaving it may take more."]}, "run_times": ["search for forms and paths on the learned potential PET-MAD (321 atoms): 28,536 s on 16 vCPUs (Intel Xeon).", "r²SCAN relaxations of forms, paths and saddles in the DFT code, 49 runs (321 atoms): 184 to 5,162 s each on 16 vCPUs (AMD EPYC, AMD EPYC 9755, Intel Xeon, Intel Xeon 6975P-C).", "search for forms and paths on the learned potential PET-MAD, 10 runs (129 to 321 atoms): 3 to 14,130 s each on 8 vCPUs (AMD EPYC, Intel Xeon).", "r²SCAN single point, with a search for lower electronic states, in the DFT code, 24 runs (129 to 321 atoms): 37 to 147 s each on one H100.", "PBEsol stresses of the perfect crystal, for its lattice, in the DFT code (2 atoms): 5 s on 16 vCPUs (AMD EPYC).", "PBEsol single point, with a search for lower electronic states, in the DFT code, 7 runs (129 to 321 atoms): 21 to 46 s each on one H100.", "RPBE stresses of the perfect crystal, for its lattice, in the DFT code (2 atoms): 7 s on 16 vCPUs (AMD EPYC).", "RPBE single point, with a search for lower electronic states, in the DFT code, 7 runs (129 to 321 atoms): 23 to 50 s each on one H100.", "r²SCAN single point, with a search for lower electronic states, in the DFT code, 2 runs (128 to 320 atoms): 32 to 96 s each on one H200.", "PBEsol single point, with a search for lower electronic states, in the DFT code, 2 runs (128 to 320 atoms): 19 to 37 s each on one H200.", "RPBE single point, with a search for lower electronic states, in the DFT code, 2 runs (128 to 320 atoms): 20 to 40 s each on one H200.", "r²SCAN relaxations of forms, paths and saddles in the DFT code, 2 runs (129 atoms): 526 to 601 s each on 8 vCPUs (Intel Xeon)."]}